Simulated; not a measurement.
{"formula": "K2Zr(NH2)6", "space_group": "R-3c", "property": "band gap", "method": {"name": "HSE06, without phonons or spin–orbit coupling, but for the values that name the coupling", "program": "dft"}, "values": {"band_gap_eV": 4.63, "gap_type": "direct", "valence_top_at": "Γ", "conduction_bottom_at": "Γ", "least_direct_gap_eV": 4.63, "band_gap_with_spin_orbit_eV": 4.63}, "structure": {"cell": {"a": 6.521, "c": 32.473}, "sites": [["K", "12c", 0, 0, 0.1312], ["Zr", "6a", 0, 0, 0.25], ["N", "36f", 0.0198, 0.4677, 0.377], ["H", "36f", 0.0155, 0.2142, 0.0504], ["H", "36f", 0.0214, 0.4538, 0.6461]], "relaxed_in": "r²SCAN", "starting_structure": "a calculated one from the Materials Project"}, "ground_state": {"method": "r²SCAN", "program": "dft", "energy_above_hull_meV_per_atom": 0, "band_gap_eV": 3.75, "magnetic_order": "none"}, "notes_on_the_results": {"notes": ["Spin–orbit coupling doesn't change the gap in r²SCAN on this structure, and so is taken not to change HSE06's."], "on_the_method": {"known_error": "In our tests on crystals other than halides to which it gave 4 to 6 eV, HSE06 missed 14 measured band gaps by 0.4 eV on average, nearly always too narrow, and 28 edges of absorption by as much, either way."}}, "run_times": {"this_property": ["HSE06 single point with band energies (42 atoms, 16 k-points, bands at 2 k-points): 17 s on 16 vCPUs (AMD EPYC).", "r²SCAN+SOC single point with band energies (42 atoms, 36 k-points, with a search for the band edges over many further k-points): 16 s on 16 vCPUs (AMD EPYC).", "Together these used 8.8 vCPU-minutes.", "Of these, the runs added for a study of the band edges with spin–orbit coupling (methods run: r²SCAN+SOC) used 4.3 vCPU-minutes.", "A calculation may also rest on runs that weren't added for it."]}}